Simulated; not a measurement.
{"formula": "C18H10Ca2CuO14", "space_group": "P-1", "property": "magnetic ordering temperature, exchange couplings and magnons", "method": {"name": "r²SCAN+rVV10 fit to collinear orders' energies, with a classical Monte Carlo", "program": "The DFT code and UppASD 6.0.2", "known_error": "Our tests had too few crystals with such spins to give its error."}, "notes": ["These values belong to the calculated collinear order, which may well not be the real one, and another order would have others.", "The couplings are from the energies of collinear orders, with the relaxed crystal held. 14 runs were made, in cells of up to 90 atoms. The k-meshes have 12 to 18 points.", "The remaining notes are on the crystal's structure and ground state.", "r²SCAN binds monovalent Cu in oxides too weakly against divalent Cu and the metal, by about 0.1 eV for each Cu atom in our test against measurement. So it makes Cu₂O unstable against CuO and Cu, though the real one is stable.", "Without a U, the gap in r²SCAN+rVV10 of a compound with moments on an open d shell can be several times too narrow.", "r²SCAN+rVV10 can choose the wrong magnetic order, or give one to a crystal that really has none."], "caution": "Some of these results are doubtful; see the notes after them.", "values": {"curie_temperature_K": null}, "structure": {"cell": {"a": 6.497, "b": 8.729, "c": 8.873, "alpha": 103.27, "beta": 110.47, "gamma": 92.68}, "sites": [["Ca", "2i", 0.3641, 0.206, 0.4122], ["Cu", "1a", 0, 0, 0], ["H", "2i", 0.0682, 1.0076, 0.6852], ["H", "2i", 0.1077, 0.8347, 0.6096], ["H", "2i", 0.1664, 0.3267, 0.7251], ["H", "2i", 0.3055, 0.5807, 0.2312], ["H", "2i", 0.3355, 0.8329, 0.8753], ["C", "2i", 0.1845, 0.292, 0.0309], ["C", "2i", 0.2099, 0.4377, 0.8212], ["C", "2i", 0.229, 0.4388, 0.9823], ["C", "2i", 0.2524, 0.5792, 0.7827], ["C", "2i", 0.268, 0.5722, 0.6169], ["C", "2i", 0.2904, 0.5817, 0.1058], ["C", "2i", 0.3019, 0.7226, 0.9043], ["C", "2i", 0.3219, 0.7235, 0.0662], ["C", "2i", 0.3754, 0.8746, 0.1978], ["O", "2i", 0.0057, 0.0993, 0.3738], ["O", "2i", 0.1084, 0.161, 0.9157], ["O", "2i", 0.2151, 0.3035, 0.1795], ["O", "2i", 0.2709, 0.4392, 0.5287], ["O", "2i", 0.301, 0.9988, 0.1558], ["O", "2i", 0.2884, 0.7025, 0.578], ["O", "2i", 0.4905, 0.8829, 0.3459]], "relaxed_in": "r²SCAN+rVV10", "starting_structure": "a measured one from the Crystallography Open Database"}, "ground_state": {"method": "r²SCAN+rVV10", "program": "dft", "energy_above_hull_meV_per_atom": 148, "magnetic_order": "ferromagnetic", "kind_of_order_is_decided_in_this_method": false}, "notes_on_the_results": {"notes": ["The fit is too poor for any of the figures below to be given as a value. Such a misfit comes from couplings of more than two spins, from orbitals that are filled differently in different orders, or from longer couplings than could be fitted.", "They are fitted to E = −Σ J e·e over pairs of unit vectors, so a positive J favours parallel spins. There are 4 couplings, out to 9.0 Å, which take in those of longer bonds. Of the couplings, 1 is too small to tell from none, and taken as none. The fit misses the energies by 0.00 meV per spin, where those energies span 0.02 meV per spin. The spins are Cu 1.0 μB, by the orders' net moments.", "No coupling reaches 0.01 meV, so its spins are as good as free, and there are no values.", "The remaining notes are on the crystal's structure and ground state.", "The magnetic order is undecided, since the lowest states are too close to rank with confidence."]}, "run_times": {"this_property": ["r²SCAN+rVV10 single point, 14 runs (90 atoms, spin-polarised): from 22 s (12 k-points) to 44 s (18 k-points) on 16 vCPUs (AMD EPYC), summing to 7.0 min."]}}